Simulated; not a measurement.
{"formula": "Sr2MnTaO6", "space_group": "C2/m", "property": "altermagnetism and spin splitting", "method": {"name": "r²SCAN+U (U = 1.7 eV on Mn)", "program": "dft", "known_error": "Its classing of a given order agreed with a second analysis for all 137 antiferromagnets in our tests, so it is as sure as the calculated order and structure."}, "notes": ["These values belong to the calculated collinear order, which may well not be the real one, and another order would have others.", "The values leave out spin–orbit coupling.", "The remaining notes are on the crystal's structure and ground state.", "In our tests on oxides, the gap in r²SCAN with a U missed measured ones by 0.5 eV on average, and was about as often too wide as too narrow.", "r²SCAN+U can choose the wrong magnetic order, or give one to a crystal that really has none.", "With a U, an order of the d orbitals can distort a crystal far more than it really does."], "values": {"is_altermagnet": false, "largest_spin_moment_within_a_sphere_μB": 3.31}, "structure": {"cell": {"a": 9.932, "b": 5.487, "c": 5.512, "beta": 123.24}, "sites": [["Sr", "4i", 0.251, 0, 0.758], ["Mn", "2a", 0, 0, 0], ["Ta", "2d", 0, 0.5, 0.5], ["O", "4i", 0.2658, 0, 0.3173], ["O", "8j", 0.027, 0.2462, 0.7808]], "relaxed_in": "r²SCAN+U (U = 1.7 eV on Mn)", "starting_structure": "a calculated one from the Materials Project"}, "ground_state": {"method": "r²SCAN+U", "program": "dft", "energy_above_hull_meV_per_atom": 0, "magnetic_order": "antiferromagnetic"}, "notes_on_the_results": {"notes": ["In the calculated order, spins are opposed in all of the Mn–Mn pairs at 5.49 Å and in all at 5.51 Å. The real crystal's pattern can be another.", "It isn't an altermagnet, since a translation takes one spin's atoms to the other's, which makes the two spins' bands the same at every k-point. None of the orders that were searched is one.", "The remaining notes are on the crystal's structure and ground state.", "The crystal's relaxation began in space group Fm-3m with 10 atoms in the primitive cell, and didn't keep that symmetry."]}}